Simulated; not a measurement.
{"formula": "TbO(OH)", "space_group": "P2_1/m", "property": "band gap", "method": {"name": "HSE06, without phonons or spin–orbit coupling", "program": "our DFT code"}, "notes": ["Real 4f levels can lie within the gap, and absorb light below it.", "Coordinates of k are in the reciprocal axes of the conventional cell.", "The remaining notes are on the crystal's structure and ground state.", "Tb is calculated as trivalent, with its 4f electrons held in the core, so their moment and levels are left out. Its PAW file is pslibrary's, regenerated with an added f projector that was set by agreement with VASP."], "values": {"band_gap_eV": 5.61, "gap_type": "indirect", "valence_top_at": "zone-boundary point k = (0, 0, 0.5)", "conduction_bottom_at": "Γ", "least_direct_gap_eV": 5.69, "least_direct_gap_at": "Γ"}, "structure": {"cell": {"a": 4.314, "b": 3.661, "c": 6.001, "beta": 108.97}, "sites": [["Tb", "2e", 0.1668, 0.25, 0.3104], ["O", "2e", 0.7345, 0.25, 0.4508], ["O", "2e", 0.7489, 0.25, 0.9382], ["H", "2e", 0.5196, 0.25, 0.9221]], "relaxed_in": "r²SCAN", "starting_structure": "a calculated one from the Materials Project"}, "ground_state": {"method": "r²SCAN", "program": "our DFT code", "energy_above_hull_meV_per_atom": 0, "band_gap_eV": 4.61, "magnetic_order_without_4f_moments": "none"}, "notes_on_the_results": {"on_the_method": {"known_error": "In our tests on crystals other than halides to which it gave 4 to 6 eV, HSE06 missed 14 measured band gaps by 0.4 eV on average, nearly always too narrow, and 28 edges of absorption by as much, either way."}}, "run_times": {"this_property": ["Our DFT code, HSE06 single point with band energies (8 atoms, 75 k-points, bands at 3 k-points): 24 s on 16 vCPUs (AMD EPYC)."]}}